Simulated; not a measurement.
{"series": "A free film of TiO2, 6 layers of cations thick, with 4 in each, at its crystal's own lattice, doped with 1 × (1 Be for Ti and 1 O vacancy) in the cell", "what_changes": "the phase and its face", "about": "These values are gathered from the members' own records, and the series may have further members that aren't given here. A pair of members is compared in the methods that have both. The methods disagree on it if two put it in opposite orders, each by more than any stated margin, and it's otherwise too close to tell if one is within that margin. Signs are counted likewise. A percentage is null where the mean size is within the margin. Agreement between methods doesn't show that they're right.", "quantities": [{"quantity": "the segregation energy from the middle to the top layer, in eV for each atom of the first-named dopant", "methods_and_checks": ["Single points, in VASP unless another code is named, on r²SCAN+rVV10 structures that the learned potential PET-MAD searched, at 0 K with static nuclei. One-shot HSE06 is HSE06's energy and levels on r²SCAN+rVV10's orbitals, without self-consistency. Each member is in the lowest form that was found to keep its phase and its dopants' depth, and their sites in those needn't be alike. r²SCAN+rVV10's segregation energies, against 4 estimated from annealed surfaces (Y in ZrO2 and Al2O3, Ca in MgO and Mg in Al2O3): 143% off on average (our mark is 50%), and 3 are too large in size; 4 of 4 have the right sign. This missed our marks. Their trends across dopants, and the solution energies, are unchecked. A search with twice the effort, from another seed, found a lower form, by over 0.05 eV a cell, in 3 of 35 of the dopants' depths that keep their phase. The largest gain was 1.05 eV a cell, or 70% of their mean solution energy."], "members": [{"member": "anatase (I4₁/amd), (101)", "r²SCAN+rVV10": -1.061, "r²SCAN": -0.959, "PBEsol": -0.792, "LDA": -0.96, "one-shot HSE06": -0.851}, {"member": "rutile (P4₂/mnm), (110)", "r²SCAN+rVV10": -0.737, "r²SCAN": -0.626, "PBEsol": -0.671, "LDA": -0.775, "one-shot HSE06": -0.589}], "agreement": {"margin": 0.03, "all methods": {"on_each_member's_sign": {"agree": 2, "disagree": 0}, "on_each_pair's_order": {"agree": 1, "disagree": 0}}, "r²SCAN against r²SCAN+rVV10": {"on_each_member's_sign": {"agree": 2, "disagree": 0}, "on_each_pair's_order": {"agree": 1, "disagree": 0}, "mean_difference": 0.106, "mean_absolute_difference_as_percent_of_the_mean_size": 11.8, "mean_absolute_difference_in_changes_between_members_as_percent_of_their_mean_size": 2.8}, "PBEsol against r²SCAN+rVV10": {"on_each_member's_sign": {"agree": 2, "disagree": 0}, "on_each_pair's_order": {"agree": 1, "disagree": 0}, "mean_difference": 0.167, "mean_absolute_difference_as_percent_of_the_mean_size": 18.6, "mean_absolute_difference_in_changes_between_members_as_percent_of_their_mean_size": 62.7}, "LDA against r²SCAN+rVV10": {"on_each_member's_sign": {"agree": 2, "disagree": 0}, "on_each_pair's_order": {"agree": 1, "disagree": 0}, "mean_difference": 0.0315, "mean_absolute_difference_as_percent_of_the_mean_size": 7.7, "mean_absolute_difference_in_changes_between_members_as_percent_of_their_mean_size": 42.9}, "one-shot HSE06 against r²SCAN+rVV10": {"on_each_member's_sign": {"agree": 2, "disagree": 0}, "on_each_pair's_order": {"agree": 1, "disagree": 0}, "mean_difference": 0.179, "mean_absolute_difference_as_percent_of_the_mean_size": 19.9, "mean_absolute_difference_in_changes_between_members_as_percent_of_their_mean_size": 19.1}}}, {"quantity": "the segregation energy from the middle to the second layer, in eV for each atom of the first-named dopant", "methods_and_checks": ["Single points, in VASP unless another code is named, on r²SCAN+rVV10 structures that the learned potential PET-MAD searched, at 0 K with static nuclei. One-shot HSE06 is HSE06's energy and levels on r²SCAN+rVV10's orbitals, without self-consistency. Each member is in the lowest form that was found to keep its phase and its dopants' depth, and their sites in those needn't be alike. r²SCAN+rVV10's segregation energies, against 4 estimated from annealed surfaces (Y in ZrO2 and Al2O3, Ca in MgO and Mg in Al2O3): 143% off on average (our mark is 50%), and 3 are too large in size; 4 of 4 have the right sign. This missed our marks. Their trends across dopants, and the solution energies, are unchecked. A search with twice the effort, from another seed, found a lower form, by over 0.05 eV a cell, in 3 of 35 of the dopants' depths that keep their phase. The largest gain was 1.05 eV a cell, or 70% of their mean solution energy."], "members": [{"member": "anatase (I4₁/amd), (101)", "r²SCAN+rVV10": -0.196, "r²SCAN": -0.173, "PBEsol": -0.17, "LDA": -0.204, "one-shot HSE06": -0.122}, {"member": "rutile (P4₂/mnm), (110)", "r²SCAN+rVV10": 0.259, "r²SCAN": 0.26, "PBEsol": 0.245, "LDA": 0.259, "one-shot HSE06": 0.258}], "agreement": {"margin": 0.03, "all methods": {"on_each_member's_sign": {"agree": 2, "disagree": 0}, "on_each_pair's_order": {"agree": 1, "disagree": 0}}, "r²SCAN against r²SCAN+rVV10": {"on_each_member's_sign": {"agree": 2, "disagree": 0}, "on_each_pair's_order": {"agree": 1, "disagree": 0}, "mean_difference": 0.012, "mean_absolute_difference_as_percent_of_the_mean_size": 5.3, "mean_absolute_difference_in_changes_between_members_as_percent_of_their_mean_size": 4.8}, "PBEsol against r²SCAN+rVV10": {"on_each_member's_sign": {"agree": 2, "disagree": 0}, "on_each_pair's_order": {"agree": 1, "disagree": 0}, "mean_difference": 0.006, "mean_absolute_difference_as_percent_of_the_mean_size": 8.8, "mean_absolute_difference_in_changes_between_members_as_percent_of_their_mean_size": 8.8}, "LDA against r²SCAN+rVV10": {"on_each_member's_sign": {"agree": 2, "disagree": 0}, "on_each_pair's_order": {"agree": 1, "disagree": 0}, "mean_difference": -0.004, "mean_absolute_difference_as_percent_of_the_mean_size": 1.8, "mean_absolute_difference_in_changes_between_members_as_percent_of_their_mean_size": 1.8}, "one-shot HSE06 against r²SCAN+rVV10": {"on_each_member's_sign": {"agree": 2, "disagree": 0}, "on_each_pair's_order": {"agree": 1, "disagree": 0}, "mean_difference": 0.0365, "mean_absolute_difference_as_percent_of_the_mean_size": 16.5, "mean_absolute_difference_in_changes_between_members_as_percent_of_their_mean_size": 16.5}}}, {"quantity": "the segregation energy from the second to the top layer, in eV for each atom of the first-named dopant", "methods_and_checks": ["Single points, in VASP unless another code is named, on r²SCAN+rVV10 structures that the learned potential PET-MAD searched, at 0 K with static nuclei. One-shot HSE06 is HSE06's energy and levels on r²SCAN+rVV10's orbitals, without self-consistency. Each member is in the lowest form that was found to keep its phase and its dopants' depth, and their sites in those needn't be alike. r²SCAN+rVV10's segregation energies, against 4 estimated from annealed surfaces (Y in ZrO2 and Al2O3, Ca in MgO and Mg in Al2O3): 143% off on average (our mark is 50%), and 3 are too large in size; 4 of 4 have the right sign. This missed our marks. Their trends across dopants, and the solution energies, are unchecked. A search with twice the effort, from another seed, found a lower form, by over 0.05 eV a cell, in 3 of 35 of the dopants' depths that keep their phase. The largest gain was 1.05 eV a cell, or 70% of their mean solution energy."], "members": [{"member": "anatase (I4₁/amd), (101)", "r²SCAN+rVV10": -0.865, "r²SCAN": -0.786, "PBEsol": -0.623, "LDA": -0.756, "one-shot HSE06": -0.729}, {"member": "rutile (P4₂/mnm), (110)", "r²SCAN+rVV10": -0.996, "r²SCAN": -0.886, "PBEsol": -0.915, "LDA": -1.035, "one-shot HSE06": -0.847}], "agreement": {"margin": 0.03, "all methods": {"on_each_member's_sign": {"agree": 2, "disagree": 0}, "on_each_pair's_order": {"agree": 1, "disagree": 0}}, "r²SCAN against r²SCAN+rVV10": {"on_each_member's_sign": {"agree": 2, "disagree": 0}, "on_each_pair's_order": {"agree": 1, "disagree": 0}, "mean_difference": 0.0945, "mean_absolute_difference_as_percent_of_the_mean_size": 10.2, "mean_absolute_difference_in_changes_between_members_as_percent_of_their_mean_size": 23.7}, "PBEsol against r²SCAN+rVV10": {"on_each_member's_sign": {"agree": 2, "disagree": 0}, "on_each_pair's_order": {"agree": 1, "disagree": 0}, "mean_difference": 0.161, "mean_absolute_difference_as_percent_of_the_mean_size": 17.4, "mean_absolute_difference_in_changes_between_members_as_percent_of_their_mean_size": 122.9}, "LDA against r²SCAN+rVV10": {"on_each_member's_sign": {"agree": 2, "disagree": 0}, "on_each_pair's_order": {"agree": 1, "disagree": 0}, "mean_difference": 0.035, "mean_absolute_difference_as_percent_of_the_mean_size": 8.0, "mean_absolute_difference_in_changes_between_members_as_percent_of_their_mean_size": 113.0}, "one-shot HSE06 against r²SCAN+rVV10": {"on_each_member's_sign": {"agree": 2, "disagree": 0}, "on_each_pair's_order": {"agree": 1, "disagree": 0}, "mean_difference": 0.143, "mean_absolute_difference_as_percent_of_the_mean_size": 15.3, "mean_absolute_difference_in_changes_between_members_as_percent_of_their_mean_size": 9.9}}}, {"quantity": "the solution energy in the middle, against the dopants' and the host's own compounds, in eV for each atom of the first-named dopant", "methods_and_checks": ["Single points, in VASP unless another code is named, on r²SCAN+rVV10 structures that the learned potential PET-MAD searched, at 0 K with static nuclei. One-shot HSE06 is HSE06's energy and levels on r²SCAN+rVV10's orbitals, without self-consistency. Each member is in the lowest form that was found to keep its phase and its dopants' depth, and their sites in those needn't be alike. r²SCAN+rVV10's segregation energies, against 4 estimated from annealed surfaces (Y in ZrO2 and Al2O3, Ca in MgO and Mg in Al2O3): 143% off on average (our mark is 50%), and 3 are too large in size; 4 of 4 have the right sign. This missed our marks. Their trends across dopants, and the solution energies, are unchecked. A search with twice the effort, from another seed, found a lower form, by over 0.05 eV a cell, in 3 of 35 of the dopants' depths that keep their phase. The largest gain was 1.05 eV a cell, or 70% of their mean solution energy."], "members": [{"member": "anatase (I4₁/amd), (101)", "r²SCAN+rVV10": 2.397, "r²SCAN": 2.289, "PBEsol": 2.17, "LDA": 2.368, "one-shot HSE06": 2.233}, {"member": "rutile (P4₂/mnm), (110)", "r²SCAN+rVV10": 2.088, "r²SCAN": 1.916, "PBEsol": 1.84, "LDA": 2.049, "one-shot HSE06": 1.81}], "agreement": {"margin": 0.03, "all methods": {"on_each_member's_sign": {"agree": 2, "disagree": 0}, "on_each_pair's_order": {"agree": 1, "disagree": 0}}, "r²SCAN against r²SCAN+rVV10": {"on_each_member's_sign": {"agree": 2, "disagree": 0}, "on_each_pair's_order": {"agree": 1, "disagree": 0}, "mean_difference": -0.14, "mean_absolute_difference_as_percent_of_the_mean_size": 6.2, "mean_absolute_difference_in_changes_between_members_as_percent_of_their_mean_size": 20.7}, "PBEsol against r²SCAN+rVV10": {"on_each_member's_sign": {"agree": 2, "disagree": 0}, "on_each_pair's_order": {"agree": 1, "disagree": 0}, "mean_difference": -0.237, "mean_absolute_difference_as_percent_of_the_mean_size": 10.6, "mean_absolute_difference_in_changes_between_members_as_percent_of_their_mean_size": 6.8}, "LDA against r²SCAN+rVV10": {"on_each_member's_sign": {"agree": 2, "disagree": 0}, "on_each_pair's_order": {"agree": 1, "disagree": 0}, "mean_difference": -0.034, "mean_absolute_difference_as_percent_of_the_mean_size": 1.5, "mean_absolute_difference_in_changes_between_members_as_percent_of_their_mean_size": 3.2}, "one-shot HSE06 against r²SCAN+rVV10": {"on_each_member's_sign": {"agree": 2, "disagree": 0}, "on_each_pair's_order": {"agree": 1, "disagree": 0}, "mean_difference": -0.221, "mean_absolute_difference_as_percent_of_the_mean_size": 9.9, "mean_absolute_difference_in_changes_between_members_as_percent_of_their_mean_size": 36.9}}}, {"quantity": "the solution energy in the top layer, against the dopants' and the host's own compounds, in eV for each atom of the first-named dopant", "methods_and_checks": ["Single points, in VASP unless another code is named, on r²SCAN+rVV10 structures that the learned potential PET-MAD searched, at 0 K with static nuclei. One-shot HSE06 is HSE06's energy and levels on r²SCAN+rVV10's orbitals, without self-consistency. Each member is in the lowest form that was found to keep its phase and its dopants' depth, and their sites in those needn't be alike. r²SCAN+rVV10's segregation energies, against 4 estimated from annealed surfaces (Y in ZrO2 and Al2O3, Ca in MgO and Mg in Al2O3): 143% off on average (our mark is 50%), and 3 are too large in size; 4 of 4 have the right sign. This missed our marks. Their trends across dopants, and the solution energies, are unchecked. A search with twice the effort, from another seed, found a lower form, by over 0.05 eV a cell, in 3 of 35 of the dopants' depths that keep their phase. The largest gain was 1.05 eV a cell, or 70% of their mean solution energy."], "members": [{"member": "anatase (I4₁/amd), (101)", "r²SCAN+rVV10": 1.336, "r²SCAN": 1.331, "PBEsol": 1.378, "LDA": 1.407, "one-shot HSE06": 1.381}, {"member": "rutile (P4₂/mnm), (110)", "r²SCAN+rVV10": 1.351, "r²SCAN": 1.29, "PBEsol": 1.17, "LDA": 1.274, "one-shot HSE06": 1.221}], "agreement": {"margin": 0.03, "all methods": {"on_each_member's_sign": {"agree": 2, "disagree": 0}, "on_each_pair's_order": {"agree": 0, "disagree": 0, "too_close_to_tell": 1}}, "r²SCAN against r²SCAN+rVV10": {"on_each_member's_sign": {"agree": 2, "disagree": 0}, "on_each_pair's_order": {"agree": 0, "disagree": 0, "too_close_to_tell": 1}, "mean_difference": -0.033, "mean_absolute_difference_as_percent_of_the_mean_size": 2.5, "mean_absolute_difference_in_changes_between_members_as_percent_of_their_mean_size": null}, "PBEsol against r²SCAN+rVV10": {"on_each_member's_sign": {"agree": 2, "disagree": 0}, "on_each_pair's_order": {"agree": 0, "disagree": 0, "too_close_to_tell": 1}, "mean_difference": -0.0695, "mean_absolute_difference_as_percent_of_the_mean_size": 8.3, "mean_absolute_difference_in_changes_between_members_as_percent_of_their_mean_size": null}, "LDA against r²SCAN+rVV10": {"on_each_member's_sign": {"agree": 2, "disagree": 0}, "on_each_pair's_order": {"agree": 0, "disagree": 0, "too_close_to_tell": 1}, "mean_difference": -0.003, "mean_absolute_difference_as_percent_of_the_mean_size": 5.5, "mean_absolute_difference_in_changes_between_members_as_percent_of_their_mean_size": null}, "one-shot HSE06 against r²SCAN+rVV10": {"on_each_member's_sign": {"agree": 2, "disagree": 0}, "on_each_pair's_order": {"agree": 0, "disagree": 0, "too_close_to_tell": 1}, "mean_difference": -0.0425, "mean_absolute_difference_as_percent_of_the_mean_size": 6.5, "mean_absolute_difference_in_changes_between_members_as_percent_of_their_mean_size": null}}}, {"quantity": "the change in the top's vacuum level over the bottom's, with the dopants in the top layer, in eV", "methods_and_checks": ["Single points, in VASP unless another code is named, on r²SCAN+rVV10 structures that the learned potential PET-MAD searched, at 0 K with static nuclei. One-shot HSE06 is HSE06's energy and levels on r²SCAN+rVV10's orbitals, without self-consistency. Each member is in the lowest form that was found to keep its phase and its dopants' depth, and their sites in those needn't be alike. It hasn't been checked against measurements. A search with twice the effort, from another seed, found a lower form, by over 0.05 eV a cell, in 3 of 35 of the dopants' depths that keep their phase. The largest gain was 1.05 eV a cell, or 70% of their mean solution energy. A doped film often has several nearly tied forms, and which is lowest can change the vacuum's step by 1 eV, or as much as its whole size."], "members": [{"member": "anatase (I4₁/amd), (101)", "r²SCAN+rVV10": 0.14, "r²SCAN": 0.14, "PBEsol": 0.12, "LDA": 0.12}, {"member": "rutile (P4₂/mnm), (110)", "r²SCAN+rVV10": 0.1, "r²SCAN": 0.1, "PBEsol": 0.09, "LDA": 0.09}], "agreement": {"margin": 0.05, "all methods": {"on_each_member's_sign": {"agree": 2, "disagree": 0}, "on_each_pair's_order": {"agree": 0, "disagree": 0, "too_close_to_tell": 1}}, "r²SCAN against r²SCAN+rVV10": {"on_each_member's_sign": {"agree": 2, "disagree": 0}, "on_each_pair's_order": {"agree": 0, "disagree": 0, "too_close_to_tell": 1}, "mean_difference": 0.0, "mean_absolute_difference_as_percent_of_the_mean_size": 0.0, "mean_absolute_difference_in_changes_between_members_as_percent_of_their_mean_size": null}, "PBEsol against r²SCAN+rVV10": {"on_each_member's_sign": {"agree": 2, "disagree": 0}, "on_each_pair's_order": {"agree": 0, "disagree": 0, "too_close_to_tell": 1}, "mean_difference": -0.015, "mean_absolute_difference_as_percent_of_the_mean_size": 12.5, "mean_absolute_difference_in_changes_between_members_as_percent_of_their_mean_size": null}, "LDA against r²SCAN+rVV10": {"on_each_member's_sign": {"agree": 2, "disagree": 0}, "on_each_pair's_order": {"agree": 0, "disagree": 0, "too_close_to_tell": 1}, "mean_difference": -0.015, "mean_absolute_difference_as_percent_of_the_mean_size": 12.5, "mean_absolute_difference_in_changes_between_members_as_percent_of_their_mean_size": null}}}]}